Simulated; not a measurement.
{"material": "amorphous Al₀.₉Si₀.₁O₁.₅₅ on monolayer MoS₂", "family": "amorphous insulators on monolayer channels", "design": {"channel": "MoS2", "host": "Al", "guest": "Si", "share": 0.1, "nitrogen": 0}, "what": "one cell of amorphous Al₀.₉Si₀.₁O₁.₅₅", "formula": "Al44O76Si5", "method": "Quenched from the melt with the learned potential PET-MAD, which also gave the vibrations, and relaxed with its cell in r²SCAN (our DFT code). The gap with vibrations is from one snapshot, so its difference from the gap at rest is noisy. A gap is at Γ. It passes over one filled level for every 20 anions, and up to as many empty ones that are spread over fewer than ten atoms. Our DFT code is version 0.2.0, and VASP is version 6.6.1, in our patched build r10. PET-MAD gives forces in two ways, as the gradient of its energy and by a quicker direct prediction, which needn't agree with it. This cell was quenched with the gradient, and the glasses in the method's own check against measurements with the direct forces. The optical permittivity is from r²SCAN in VASP.", "check_against_measurements": {"summary": "This method failed its check, against 20 barriers for holes by photoemission on MoS₂ and WS₂ of one or more layers. A change of insulator was 1.31 eV off (root mean square), where 0.5 was allowed and predicting no change gives 1.28. The values were 1.0 eV off, and the worst, one each of TiO₂ and ZnO, 2.5 eV. Three changes of channel on silica were 0.95 eV off, against 0.57. Six conduction edges by internal photoemission were from 0.4 eV too low to 1.4 eV too high. These figures are from before hydrogen was tethered to the anions in the melt. The channel's gap, which the barrier for electrons subtracts, is unchecked, as are the density, the permittivity and the bonds.", "properties": {}}, "caveats": ["By our own rule, a cell is partly crystallised if its cations' strongest Bragg peak is over half a perfect crystal's. Glassy ones have 0.15 to 0.4 of it, and some lie between.", "The hybrid's gaps of these glasses can miss those of real films by about 2 eV either way. Silica's is 9.9 eV against a measured 8.9 (Afanas'ev and Stesmans, 2000)."], "quench_ps": 14.1, "partly_crystallised": false, "density_g_cm3": 2.892, "optical_permittivity_zz": 2.617, "gap_ev": {"r2scan": 4.206, "hse06": 5.274, "dielectric_dependent_pbe0": 7.341, "dielectric_dependent_pbe0_with_vibrations": 7.022}, "cations": {"Al": {"anions_around": 4.523, "median_bond_angstrom": 1.807}, "Si": {"anions_around": 4.0, "median_bond_angstrom": 1.626}}, "largest_force_left_ev_angstrom": 0.039, "structure_from_learned_potential": {"lattice_angstrom": [[11.378, 0.0, 0.0], [0.0, 11.378, 0.0], [0.0, 0.0, 11.378]], "sites_fractional": [["O", 0.4646, 0.0096, 0.076], ["O", 0.8293, 0.1363, 0.5855], ["O", 0.9251, 0.5872, 0.3831], ["O", 0.6083, 0.6155, 0.7903], ["Al", 0.2491, 0.2693, 0.5432], ["Si", 0.011, 0.3567, 0.5096], ["Al", 0.0201, 0.9305, 0.3359], ["Al", 0.0523, 0.5093, 0.0452], ["O", 0.3249, 0.8471, 0.0922], ["O", 0.5299, 0.752, 0.088], ["Al", 0.1864, 0.3773, 0.8546], ["Al", 0.3995, 0.3949, 0.6828], ["Si", 0.5481, 0.9035, 0.5505], ["O", 0.8054, 0.6863, 0.6044], ["O", 0.9915, 0.0287, 0.4478], ["O", 0.0324, 0.8183, 0.8342], ["O", 0.2382, 0.639, 0.5059], ["Al", 0.8512, 0.5691, 0.5207], ["Al", 0.3417, 0.5399, 0.4375], ["Al", 0.0559, 0.0203, 0.077], ["O", 0.1654, 0.404, 0.0089], ["Al", 0.8019, 0.5775, 0.2876], ["Al", 0.3114, 0.1766, 0.811], ["Al", 0.7684, 0.4334, 0.0558], ["O", 0.5151, 0.3646, 0.3557], ["Al", 0.0817, 0.8034, 0.9968], ["Al", 0.3041, 0.9949, 0.0212], ["Al", 0.8952, 0.4224, 0.8334], ["O", 0.735, 0.4368, 0.806], ["O", 0.7871, 0.2837, 0.0042], ["O", 0.3502, 0.2379, 0.6722], ["O", 0.8165, 0.039, 0.8721], ["O", 0.2369, 0.8836, 0.3781], ["Al", 0.2218, 0.1328, 0.2588], ["O", 0.5145, 0.5321, 0.1868], ["Si", 0.3991, 0.742, 0.0208], ["O", 0.62, 0.025, 0.5513], ["O", 0.3667, 0.0463, 0.8753], ["Al", 0.4802, 0.3343, 0.9716], ["Si", 0.6055, 0.4713, 0.7626], ["O", 0.6082, 0.3736, 0.0622], ["O", 0.7108, 0.5409, 0.4436], ["O", 0.5607, 0.194, 0.9464], ["Al", 0.4932, 0.7262, 0.7592], ["Al", 0.7595, 0.8056, 0.6813], ["Al", 0.4963, 0.0746, 0.2173], ["Al", 0.024, 0.6632, 0.2724], ["O", 0.491, 0.5727, 0.4475], ["Al", 0.0402, 0.2275, 0.7461], ["O", 0.0234, 0.0667, 0.722], ["O", 0.3879, 0.6542, 0.6838], ["O", 0.0013, 0.1464, 0.0241], ["O", 0.1851, 0.2812, 0.2218], ["O", 0.9593, 0.8906, 0.0498], ["O", 0.348, 0.6981, 0.2801], ["O", 0.7579, 0.0909, 0.1024], ["O", 0.6104, 0.9414, 0.934], ["O", 0.9451, 0.2598, 0.427], ["Al", 0.866, 0.8215, 0.1513], ["O", 0.7392, 0.8433, 0.0726], ["Al", 0.5901, 0.425, 0.4725], ["Al", 0.3675, 0.5728, 0.1938], ["Al", 0.0238, 0.6627, 0.8159], ["O", 0.168, 0.217, 0.8253], ["O", 0.397, 0.3495, 0.1123], ["O", 0.3659, 0.0564, 0.2936], ["O", 0.7639, 0.7823, 0.8389], ["Al", 0.6203, 0.6275, 0.1337], ["O", 0.6793, 0.6798, 0.2685], ["O", 0.0457, 0.78, 0.3821], ["O", 0.2433, 0.1469, 0.442], ["O", 0.8901, 0.5861, 0.8156], ["O", 0.7756, 0.1126, 0.3779], ["O", 0.894, 0.6781, 0.1872], ["Al", 0.2588, 0.2877, 0.0735], ["O", 0.4985, 0.4077, 0.8328], ["O", 0.9157, 0.4553, 0.9939], ["O", 0.1134, 0.4087, 0.4286], ["Al", 0.2549, 0.8065, 0.2348], ["Al", 0.3187, 0.0049, 0.4374], ["O", 0.1612, 0.9428, 0.9902], ["O", 0.4242, 0.7788, 0.8882], ["Al", 0.1675, 0.7791, 0.4861], ["O", 0.0414, 0.3899, 0.7981], ["O", 0.1308, 0.8657, 0.6021], ["O", 0.3279, 0.4095, 0.5357], ["O", 0.0756, 0.5242, 0.2017], ["O", 0.3369, 0.286, 0.9199], ["Al", 0.2486, 0.5978, 0.6669], ["Al", 0.7625, 0.9076, 0.9297], ["O", 0.1078, 0.6278, 0.7007], ["Al", 0.6643, 0.2161, 0.0695], ["Al", 0.5256, 0.3695, 0.2071], ["Al", 0.5114, 0.0536, 0.9303], ["Al", 0.7508, 0.6288, 0.8683], ["O", 0.339, 0.6186, 0.0479], ["O", 0.5452, 0.4488, 0.6345], ["O", 0.7097, 0.5847, 0.0117], ["Al", 0.5931, 0.8968, 0.0921], ["Al", 0.6045, 0.6656, 0.4077], ["O", 0.658, 0.2964, 0.5242], ["O", 0.2737, 0.4594, 0.7529], ["Al", 0.8708, 0.1663, 0.9547], ["O", 0.6108, 0.9675, 0.236], ["O", 0.7661, 0.4583, 0.2053], ["O", 0.8744, 0.9258, 0.2654], ["O", 0.0955, 0.2765, 0.6011], ["O", 0.5704, 0.2045, 0.1967], ["Al", 0.7564, 0.0305, 0.2448], ["Al", 0.867, 0.0731, 0.726], ["O", 0.9214, 0.4421, 0.576], ["O", 0.4118, 0.942, 0.5388], ["O", 0.2611, 0.1269, 0.0959], ["Al", 0.6855, 0.1542, 0.5129], ["O", 0.8913, 0.2304, 0.801], ["O", 0.1174, 0.7659, 0.171], ["Al", 0.0296, 0.9095, 0.704], ["Al", 0.1561, 0.4186, 0.2843], ["Si", 0.8986, 0.1305, 0.4577], ["O", 0.2939, 0.484, 0.298], ["O", 0.0748, 0.646, 0.9673], ["O", 0.8648, 0.919, 0.6743], ["O", 0.5886, 0.8338, 0.6784], ["O", 0.1038, 0.0227, 0.2319], ["O", 0.5931, 0.8089, 0.4565]]}, "structure_after_r2scan": {"lattice_angstrom": [[11.752, 0.031, -0.037], [0.031, 11.07, 0.07], [-0.037, 0.07, 11.228]], "sites_fractional": [["O", 0.4645, 0.0013, 0.0759], ["O", 0.8252, 0.1412, 0.5859], ["O", 0.9231, 0.5863, 0.3854], ["O", 0.6031, 0.6192, 0.7832], ["Al", 0.2412, 0.2826, 0.537], ["Si", 0.0139, 0.3547, 0.5162], ["Al", 0.0095, 0.9368, 0.3338], ["Al", 0.0512, 0.4998, 0.0501], ["O", 0.3294, 0.836, 0.0955], ["O", 0.5355, 0.7439, 0.0843], ["Al", 0.1881, 0.3805, 0.8582], ["Al", 0.395, 0.4005, 0.6808], ["Si", 0.548, 0.9117, 0.5477], ["O", 0.8005, 0.6842, 0.6042], ["O", 0.9809, 0.0314, 0.4491], ["O", 0.0298, 0.8152, 0.8366], ["O", 0.2363, 0.6469, 0.5009], ["Al", 0.8475, 0.565, 0.5217], ["Al", 0.3469, 0.5623, 0.4256], ["Al", 0.0613, 0.0206, 0.0772], ["O", 0.1679, 0.4019, 0.0143], ["Al", 0.8027, 0.5843, 0.2889], ["Al", 0.3095, 0.1776, 0.8112], ["Al", 0.7721, 0.4364, 0.0523], ["O", 0.5201, 0.348, 0.3642], ["Al", 0.0844, 0.7963, 0.0011], ["Al", 0.3048, 0.9872, 0.0225], ["Al", 0.8987, 0.4139, 0.8342], ["O", 0.7312, 0.4464, 0.7995], ["O", 0.775, 0.2886, 0.9923], ["O", 0.3432, 0.2417, 0.6704], ["O", 0.8109, 0.0425, 0.8721], ["O", 0.2459, 0.8763, 0.3783], ["Al", 0.2237, 0.1277, 0.2642], ["O", 0.5213, 0.529, 0.2], ["Si", 0.4072, 0.7357, 0.0195], ["O", 0.6142, 0.0387, 0.5436], ["O", 0.3633, 0.0423, 0.8752], ["Al", 0.4754, 0.3391, 0.9734], ["Si", 0.6002, 0.4715, 0.7596], ["O", 0.6013, 0.3753, 0.0632], ["O", 0.7118, 0.5469, 0.4382], ["O", 0.5527, 0.1937, 0.9436], ["Al", 0.4905, 0.7293, 0.7535], ["Al", 0.7583, 0.8095, 0.6755], ["Al", 0.4955, 0.0663, 0.2184], ["Al", 0.0244, 0.6615, 0.2733], ["O", 0.4974, 0.5753, 0.4446], ["Al", 0.0428, 0.2274, 0.7586], ["O", 0.0169, 0.068, 0.7325], ["O", 0.3859, 0.6563, 0.679], ["O", 0.9952, 0.1463, 0.0259], ["O", 0.1868, 0.2773, 0.2223], ["O", 0.9706, 0.8876, 0.0593], ["O", 0.352, 0.6774, 0.2833], ["O", 0.7598, 0.1007, 0.1008], ["O", 0.6073, 0.9415, 0.9296], ["O", 0.9436, 0.2671, 0.4267], ["Al", 0.8652, 0.8244, 0.1471], ["O", 0.7432, 0.8485, 0.0661], ["Al", 0.5894, 0.4302, 0.4727], ["Al", 0.3737, 0.5465, 0.1865], ["Al", 0.0252, 0.6558, 0.8143], ["O", 0.1705, 0.2147, 0.8335], ["O", 0.3944, 0.3625, 0.1189], ["O", 0.3702, 0.0542, 0.2973], ["O", 0.761, 0.7789, 0.8316], ["Al", 0.6282, 0.6138, 0.1337], ["O", 0.684, 0.6896, 0.262], ["O", 0.0441, 0.7856, 0.38], ["O", 0.242, 0.1473, 0.4408], ["O", 0.8935, 0.5809, 0.8141], ["O", 0.773, 0.1226, 0.3748], ["O", 0.8974, 0.6786, 0.1868], ["Al", 0.2627, 0.2866, 0.0774], ["O", 0.4955, 0.4127, 0.834], ["O", 0.9177, 0.4467, 0.0004], ["O", 0.1237, 0.395, 0.438], ["Al", 0.26, 0.7907, 0.2377], ["Al", 0.3203, 0.003, 0.4408], ["O", 0.1645, 0.9378, 0.9942], ["O", 0.4261, 0.7816, 0.8858], ["Al", 0.1617, 0.7862, 0.4861], ["O", 0.0461, 0.3935, 0.8065], ["O", 0.1259, 0.8765, 0.6012], ["O", 0.325, 0.4251, 0.5366], ["O", 0.071, 0.5151, 0.2093], ["O", 0.3376, 0.2861, 0.9254], ["Al", 0.2494, 0.5986, 0.6616], ["Al", 0.7519, 0.9063, 0.9186], ["O", 0.1134, 0.6311, 0.6995], ["Al", 0.6566, 0.2191, 0.0619], ["Al", 0.5285, 0.3627, 0.2133], ["Al", 0.504, 0.0499, 0.9281], ["Al", 0.7505, 0.6187, 0.8525], ["O", 0.3529, 0.6061, 0.0417], ["O", 0.5394, 0.4431, 0.6325], ["O", 0.7122, 0.5836, 0.0031], ["Al", 0.5971, 0.8905, 0.0894], ["Al", 0.6065, 0.6715, 0.3998], ["O", 0.6802, 0.3161, 0.5274], ["O", 0.2741, 0.4623, 0.7575], ["Al", 0.8618, 0.1626, 0.9685], ["O", 0.6154, 0.9654, 0.232], ["O", 0.7549, 0.4693, 0.201], ["O", 0.8688, 0.9296, 0.264], ["O", 0.0936, 0.2713, 0.6091], ["O", 0.5673, 0.1991, 0.1922], ["Al", 0.7531, 0.0346, 0.2437], ["Al", 0.8666, 0.0793, 0.728], ["O", 0.9285, 0.4442, 0.5821], ["O", 0.4141, 0.9447, 0.5449], ["O", 0.2645, 0.1216, 0.0994], ["Al", 0.6863, 0.168, 0.5098], ["O", 0.894, 0.2407, 0.8044], ["O", 0.1275, 0.7504, 0.173], ["Al", 0.0251, 0.9098, 0.7059], ["Al", 0.1602, 0.4143, 0.2898], ["Si", 0.8919, 0.1368, 0.4573], ["O", 0.2954, 0.4728, 0.3012], ["O", 0.0747, 0.6369, 0.9682], ["O", 0.8644, 0.9214, 0.6736], ["O", 0.5899, 0.8395, 0.675], ["O", 0.1024, 0.0229, 0.2354], ["O", 0.5906, 0.8178, 0.4496]]}, "run_times": ["r²SCAN and HSE06 on the channel in our DFT code, 2 runs (3 to 12 atoms): 8 to 30 s each on 16 vCPUs (AMD EPYC, Intel Xeon).", "melt and quench of the film with PET-MAD, 16 runs (147 atoms): 881 to 2,013 s each on 4 vCPUs (Intel Xeon).", "relaxation of the sheet on the film with PET-MAD and D3, 16 runs (183 atoms): 422 to 798 s each on 4 vCPUs (AMD EPYC).", "r²SCAN+rVV10 relaxation of the stack in our DFT code, 16 runs (183 atoms): 65 to 716 s each on 16 vCPUs (AMD EPYC, Intel Xeon).", "melt, quench and vibrations of the glass with PET-MAD, on its energy's gradient, 6 runs (125 atoms): 4,463 to 4,611 s each on 4 vCPUs (AMD EPYC).", "r²SCAN relaxation of the glass in our DFT code, 6 runs (125 atoms): 143 to 1,448 s each on 16 vCPUs (AMD EPYC, Intel Xeon).", "levels of the glass in our DFT code, once with HSE06 and twice with dielectric-dependent PBE0, 6 runs (125 atoms): 157 to 767 s each on 16 vCPUs (AMD EPYC, Intel Xeon)."]}